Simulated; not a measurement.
{"formula": "ScAm2NbO6", "space_group": "P2_1/c", "property": "magnetic ground state among collinear orders", "method": {"name": "r²SCAN", "program": "dft", "known_error": "On compounds of Ce, Yb and the actinides in our tests, it told rightly whether a magnet has a net moment or is an antiferromagnet in 29 of 41, and gave moments to 30 of 43 that have no magnetic order."}, "notes": ["The moments are spins alone, and a site's is that within a sphere whose radius is about 0.4 of its atom's shortest bond.", "The values with spin–orbit coupling rest on a further run, with no atom moved and the spins started along c. All the others leave it out.", "Rough estimates, from structures that learned potentials relaxed, put some other structures of this formula higher, and DFT didn't calculate them.", "Nearly all the compounds of Am from which the hull is built are copies of like elements' compounds, so a missing competing phase is likelier than usual.", "A partly filled 5f shell has several states in r²SCAN, and a calculation can end in one that is up to 0.1 eV per atom above the lowest, with another gap and another ranking of the magnetic orders. In our tests against measurement, r²SCAN bound trivalent americium too weakly, by about 0.8 eV for each Am atom, and tetravalent by 0.4. So it can make americium divalent where it really isn't.", "The moments on americium are the spins alone, without the orbital moment. In trivalent americium, the usual kind, the orbital moment cancels the spin, so americium may really have no moment.", "The fillings of the 5f orbitals in these states weren't compared, so some of the difference between them may not be a coupling of the spins.", "r²SCAN puts the filled 5f levels of americium too high and the empty ones too low, so the real gap may be much wider than r²SCAN's, as it was by 1.5 to 2 eV in our tests of three dioxides.", "With spin–orbit coupling a gap in r²SCAN is usually too narrow, so it needn't be nearer the real one than the gap without."], "caution": "Some of these results are doubtful; see the notes after them.", "values": {"magnetic_order": "antiferromagnetic", "kind_of_order_is_decided_in_this_method": true, "net_moment_μB_per_formula_unit": 0.0, "site_moments_μB": {"Am": [5.99, -5.99]}, "with_spin_orbit": {"sizes_of_spin_moments_μB": {"Am": 5.78}}, "without_it_on_the_same_k_points": {"sizes_of_spin_moments_μB": {"Am": 5.99}}, "list_of_orders": [{"order": "the ground state's order (spins opposed in all of the Am–Am pairs at 3.93 Å, all at 4.05 Å, none at 5.44 Å and none at 5.74 Å)", "energy_meV_per_magnetic_atom": -27}, {"order": "spins opposed in all of the Am–Am pairs at 3.93 Å, half at 4.05 Å, half at 5.44 Å and none at 5.74 Å", "energy_meV_per_magnetic_atom": -14.8}, {"order": "spins opposed in none of the Am–Am pairs at 3.93 Å, all at 4.05 Å, all at 5.44 Å and none at 5.74 Å", "energy_meV_per_magnetic_atom": -11.8}, {"order": "spins opposed in none of the Am–Am pairs at 3.93 Å, half at 4.05 Å, half at 5.44 Å and none at 5.74 Å", "energy_meV_per_magnetic_atom": -11.6}, {"order": "parallel spins", "energy_meV_per_magnetic_atom": 0}]}, "structure": {"cell": {"a": 5.643, "b": 5.742, "c": 9.794, "beta": 125.11}, "sites": [["Sc", "2a", 0, 0, 0], ["Am", "4e", 0.264, 0.0502, 0.7504], ["Nb", "2d", 0.5, 0, 0.5], ["O", "4e", 0.1699, 0.0183, 0.2554], ["O", "4e", 0.26, 0.7069, 0.0442], ["O", "4e", 0.3422, 0.218, 0.0476]], "relaxed_in": "r²SCAN", "starting_structure": "a guess, made by putting other elements into another crystal's structure, with its cell estimated from like compounds, by learned potentials and a fit to DFT's volumes"}, "ground_state": {"method": "r²SCAN", "program": "dft", "energy_above_hull_meV_per_atom": 0}, "notes_on_the_results": {"notes": ["By their coarse meshes of k-points, the list's energies can be several meV off.", "Spins are opposed in all of the Am–Am pairs at 3.92 Å and in all at 4.05 Å. The spins form alternating (011) layers, 2.3 Å apart. The pairs that O bridges at over 140° are Am–O–Am at 5.41 Å (161 to 162°), all parallel.", "This is the lowest state found from 13 collinear starts. The list's distances and energies, per Am, are from rougher runs with fewer k-points, on the structure relaxed from parallel spins. With the two compared states relaxed and with the full k-points, this state lies 29 meV per Am below parallel spins. The list leaves out further states, from −11.5 up."]}}